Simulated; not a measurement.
{"formula": "Ta2Pt9In", "space_group": "P4/mmm", "property": "Bader charges", "method": {"name": "r²SCAN, with Bader's analysis of the density", "program": "our DFT code", "known_error": "In our tests on over 100 crystals, our DFT code's and VASP's mean charges of an element differed by 0.01 e in the median, and by about 0.3 e at most, in perchlorates, where our DFT code's match a calculation with all the electrons."}, "notes": ["Sites are numbered by element in the order of the structure's list, and are given only where an element's atoms differ by 0.05 e or more.", "A Bader charge is not an oxidation state: in a salt it's usually smaller, and in an alloy it also counts how the atoms share the space.", "Our own script averages the atoms' charges, and gives any maximum of the density on a bond between two like atoms of a non-metal or metalloid to those atoms.", "Electrons between the atoms, as in an electride, count as an atom's unless the density has a maximum there.", "The values leave out spin–orbit coupling."], "values": {"mean_charges_e": {"Ta": 1.86, "Pt": -0.53, "In": 1.04}, "charges_of_unlike_sites_e": {"Pt1": -0.49, "Pt2": -0.57, "Pt3": -0.55, "Pt4": -0.51}, "mean_basin_volumes_Å3": {"Ta": 11.7, "Pt": 17.0, "In": 13.5}}, "structure": {"cell": {"a": 3.981, "c": 12.001}, "sites": [["Ta", "2g", 0, 0, 0.3299], ["Pt", "1c", 0.5, 0.5, 0], ["Pt", "2e", 0, 0.5, 0.5], ["Pt", "2h", 0.5, 0.5, 0.3378], ["Pt", "4i", 0, 0.5, 0.1765], ["In", "1a", 0, 0, 0]], "relaxed_in": "r²SCAN", "starting_structure": "a calculated one from the Alexandria database"}, "ground_state": {"method": "r²SCAN", "program": "our DFT code", "energy_above_hull_meV_per_atom": 53, "magnetic_order": "none"}, "run_times": {"this_property": ["Our DFT code, r²SCAN single point with Bader charges (12 atoms, 486 k-points): 46 s on 4 vCPUs (Intel Xeon)."]}}